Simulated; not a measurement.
{"formula": "Rb3Dy2HoS6", "space_group": "C2/m", "property": "band gap", "method": {"name": "HSE06, without phonons or spin–orbit coupling", "program": "our DFT code", "known_error": "In our tests on six semiconductors with 4f electrons in the core, HSE06's gap was narrower than the measured one, mostly an edge of absorption, by 0.35 eV on average and by up to 0.6."}, "notes": ["HSE06's band edges were sought on its k-mesh, at points where the ground state's bands lie at or near their edges, and where its own levels pointed to a narrower gap. So a place that symmetry doesn't fix is usually taken from those bands, and is only rough.", "Real 4f levels can lie within the gap, and absorb light below it.", "Coordinates of k are in the reciprocal axes of the conventional cell.", "The remaining notes are on the crystal's structure and ground state.", "Dy and Ho are calculated as trivalent, with their 4f electrons held in the core, so those moments and levels are left out. Their PAW files are pslibrary's, regenerated with an added f projector that was set by agreement with VASP."], "structure": {"cell": {"a": 6.979, "b": 12.087, "c": 7.956, "beta": 107.01}, "sites": [["Rb", "2a", 0, 0, 0], ["Rb", "4g", 0, 0.3331, 0], ["Dy", "4h", 0, 0.1666, 0.5], ["Ho", "2d", 0, 0.5, 0.5], ["S", "4i", 0.2324, 0, 0.6935], ["S", "8j", 0.2306, 0.3339, 0.6934]], "relaxed_in": "r²SCAN+rVV10", "starting_structure": "a calculated one from the Alexandria database"}, "values": {"band_gap_eV": 3.19, "gap_type": "indirect", "valence_top_at": "Γ", "conduction_bottom_at": "zone-boundary point k = (0, 1, 0)", "least_direct_gap_eV": 3.62, "least_direct_gap_at": "near k = (0.5, 0.39, −0.5)"}, "ground_state": {"method": "r²SCAN+rVV10", "program": "our DFT code", "energy_above_hull_meV_per_atom": 0, "band_gap_eV": 2.6, "magnetic_order_without_4f_moments": "none"}, "run_times": {"this_property": ["Our DFT code, HSE06 single point with band energies (12 atoms, 30 k-points, bands at 5 k-points): 3.5 min on 16 vCPUs (Intel Xeon)."]}}